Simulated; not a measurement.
{"formula": "Ca3Ga2N4", "space_group": "C2/c", "property": "point defect", "of": {"defect": "Mg on Ga's site"}, "method": {"name": "HSE06 supercell at one k-point, with the atoms held where r²SCAN left them after a search in PBEsol, and corrected for its size", "program": "VASP 6.6.1, with our DFT code for the band gap and the permittivities, and pydefect 0.10.1 for the correction", "known_error": "Only two deep acceptors' levels were checked, which were 0.06 and 0.13 eV deeper than measured; it binds localised holes less deeply than our study in r²SCAN, by up to 2 eV in the widest gaps."}, "notes": ["Charges from +1 to −1 were calculated, in a supercell of 72 atoms whose images lie 10.0 Å apart. There, at one mean-value k-point, away from Γ, VASP relaxed seven defect structures with PBEsol, and then, with r²SCAN, the best at each charge that the defect held. A relaxation stops, often at its first step in the second functional, once it is predicted to gain under 4 meV more in the first or 8 meV in the second, and that gain is counted. One that runs out of steps may have up to 50 meV left. The size correction (after Kumagai and Oba) uses a static permittivity of 16 to 23 by axis.", "Only the nearest neighbours are listed, so longer bonds may be left out.", "The remaining notes are on the crystal's structure and ground state.", "The gap in r²SCAN is typically 20 to 30% too narrow, by our tests."], "caution": "Some of these results are doubtful; see the notes after them.", "values": {"host_band_gap_eV": 3.18, "stable_charges": [0, -1], "further_charges_may_be_stable": true, "transition_levels": [{"charges": "0/-1", "above_valence_band_eV": null, "below_conduction_band_eV": null}]}, "structure": {"cell": {"a": 10.628, "b": 8.321, "c": 5.553, "beta": 91.19}, "sites": [["Ca", "4e", 0, 0.1016, 0.25], ["Ca", "8f", 0.1163, 0.3647, 0.5449], ["Ga", "8f", 0.203, 0.1192, 0.9054], ["N", "8f", 0.1178, 0.325, 0.0185], ["N", "8f", 0.158, 0.0812, 0.568]], "relaxed_in": "r²SCAN", "starting_structure": "a measured one from the Crystallography Open Database"}, "ground_state": {"method": "r²SCAN", "program": "our DFT code", "energy_above_hull_meV_per_atom": 0, "magnetic_order": "none"}, "notes_on_the_results": {"notes": ["VASP then ran HSE06 on two of the defect's structures and on the perfect cell, with the atoms held. Those are the states that were stable in r²SCAN or might become so, and the hybrid hasn't tested any other charge. The valence-band top is the perfect cell's highest level, moved by r²SCAN's step from its k-point to the true top, and the gap of 3.2 eV is HSE06's by our DFT code.", "As the Fermi level rises through the gap, the defect's charge goes from 0 to −1. (0/−1) isn't settled: at a charge of 0, the study in r²SCAN, with self-interaction taken out, traps its hole, and the hybrid binds it less than that study does, and by under 0.6 eV if at all, on a structure from that study. It isn't known whether the defect can turn positive.", "Counting from the valence-band top, the study from r²SCAN's energies, in the same gap, has (0/−1) at 0.33 eV. That study's energy at a charge of 0 isn't plain r²SCAN's, whose self-interaction tends to spread a carrier. The trapped hole's energy is taken from its orbital, as calculated in the same structure without that carrier.", "At a charge of −1, it has 4 N at 2.04 to 2.14 Å, where Ga had 4 N at 1.95 to 2.04 Å.", "With self-interaction taken out, the study in r²SCAN traps a hole 0.33 eV from the valence-band top, at a charge of 0. Methods can differ by half an eV or more on such a carrier, even on one structure.", "These further numbers aren't settled. A state at a charge of 0 isn't counted, since a carrier is bound less than in r²SCAN with its self-interaction taken out. If it is counted, then by HSE06's own states, at 0 and −1, (0/−1) lies 0.17 eV above the valence-band top. The energy of so spread a hole depends on the cell. At its one k-point, the perfect crystal's highest filled level lies 0.16 eV below the valence-band top, and the hole gains up to 0.13 eV by exchange with itself.", "No starting structure put a second hole into the first one's distortion, so a state with two may lie lower than any here, which would deepen its level or add one.", "HSE06 often makes so wide a gap too narrow, by a few tenths of an eV or, in the widest, by over 2 eV, so levels may lie further from one edge or both than is given, and one just inside the true gap may be missed."]}, "run_times": {"this_property": ["Our DFT code, r²SCAN single point (18 atoms, 36 k-points): 9 s on 4 vCPUs (AMD EPYC).", "Our DFT code, HSE06 single point (18 atoms, 36 k-points): 60 s on 16 vCPUs (AMD EPYC).", "Our DFT code, r²SCAN single point with band energies (18 atoms, 90 k-points, bands at 4 k-points): 18 s on 4 vCPUs (AMD EPYC).", "Our DFT code, r²SCAN DFPT Γ-point phonons, permittivity and Born charges with their ground state (18 atoms, 72 k-points, further k-points of its own for the field's response): 47 s on 16 vCPUs (AMD EPYC).", "pydefect, finite-size charge corrections, 12 runs: 2 to 3 s each on 4 vCPUs, summing to 30 s.", "Its runs, timed or not, include those on the perfect crystal, and the semilocal search for the defect's structures."]}}